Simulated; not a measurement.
{"formula": "Cu2ZnGeSe4", "space_group": "I-42m", "property": "a calculation that gave no result", "of": {"calculation": "band gap's change with temperature"}, "method": {"name": "the non-adiabatic theory of Allen, Heine and Cardona, with r²SCAN's electrons and harmonic phonons from displaced atoms in a supercell", "program": "dft"}, "notes": ["The remaining notes are on the crystal's structure and ground state.", "r²SCAN puts Cu's and Ag's filled d levels too high, so such a compound's gap is typically 0.6 to 1.1 eV too narrow, and can close."], "structure": {"cell": {"a": 5.578, "c": 11.192}, "sites": [["Cu", "4d", 0, 0.5, 0.25], ["Zn", "2a", 0, 0, 0], ["Ge", "2b", 0, 0, 0.5], ["Se", "8i", 0.245, 0.245, 0.3709]], "relaxed_in": "r²SCAN", "starting_structure": "a calculated one from the Materials Project"}, "ground_state": {"method": "r²SCAN", "program": "dft", "energy_above_hull_meV_per_atom": 8, "magnetic_order": "none"}, "notes_on_the_results": {"notes": ["The long polar waves need the crystal's Born charges, which couldn't be had. In r²SCAN the crystal has no gap, or almost none, and so no permittivity."]}, "run_times": {"this_calculation": ["r²SCAN single point, 8 runs (8 atoms): from 15 s (245 k-points) to 19 s (600 k-points) on 4 vCPUs (AMD EPYC), summing to 2.3 min.", "The learned potential PET-OMAD, relaxation, and quasi-harmonic phonons in supercells (8-atom unit cell): 91 s on 4 vCPUs (AMD EPYC).", "r²SCAN single point with band energies, 7 runs (8 atoms, 245 k-points, bands at 114 k-points): 26 to 72 s each on 4 vCPUs (AMD EPYC), summing to 4.5 min.", "The learned potential PET-MAD, relaxation, and quasi-harmonic phonons in supercells (8-atom unit cell): 2.7 min on 4 vCPUs (AMD EPYC).", "Together these used 44 vCPU-minutes."]}}